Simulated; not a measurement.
{"formula": "Al(HPO4)(H2PO4)·H2O", "space_group": "P2_1/c", "property": "refractive index and optical absorption", "method": {"name": "r²SCAN+rVV10 by independent particles, moved to HSE06's gap, without excitons, local fields, phonons or spin–orbit coupling", "program": "dft", "known_error": "In our tests on 54 crystals with direct gaps over 1.2 eV, it missed the refractive index measured below the gap by 3% on average, while Abbe numbers were about a quarter too high, and absorption near the edge was often only half the measured."}, "notes": ["Local fields would lower the index and the absorption most for light polarised perpendicular to its layers. In our tests on four layered semiconductors, that index less the one within the layers was 0.2 to 0.6 too high, so a large birefringence may be half the real one, and a small one many times too small or of the wrong sign.", "The onsets share the error of HSE06's gap. In our tests on 19 crystals other than halides to which it gave over 6 eV, HSE06 missed the measured gap, mostly an edge of absorption, by 0.65 eV on average, and was usually too narrow.", "The remaining notes are on the crystal's structure and ground state.", "The gap in r²SCAN+rVV10 is typically 20 to 30% too narrow, by our tests."], "values": {"refractive_index_at_long_wavelengths": 1.56, "electronic_permittivity": 2.43, "refractive_index_at_589_nm": 1.57, "refractive_index_at_589_nm_by_polarisation": {"at 44° from a": 1.56, "along b": 1.57, "at 23° from c": 1.58}, "birefringence_at_long_wavelengths": 0.026, "birefringence_at_589_nm": 0.027, "abbe_number": 95, "onset_of_direct_absorption_at_1_per_μm_eV": 8.68, "onset_above_band_gap_eV": 0.94, "onset_of_direct_absorption_at_10_per_μm_eV": 9.55, "direct_absorption_at_589_nm_per_μm": 0, "efficiency_of_an_ideal_solar_cell_0.5_μm_thick_by_direct_absorption_percent": 0.0}, "structure": {"cell": {"a": 7.753, "b": 9.117, "c": 9.281, "beta": 111.02}, "sites": [["Al", "4e", 0.1299, 0.2167, 0.435], ["H", "4e", 0.1187, 0.0902, 0.1365], ["H", "4e", 0.2326, 0.6144, 0.2389], ["H", "4e", 0.2585, 0.0371, 0.0632], ["H", "4e", 0.373, 0.7023, 0.5787], ["H", "4e", 0.442, 0.6445, 0.9283], ["P", "4e", 0.1331, 0.6193, 0.8667], ["P", "4e", 0.3785, 0.1023, 0.7668], ["O", "4e", 0.0306, 0.6518, 0.9732], ["O", "4e", 0.0818, 0.7184, 0.7265], ["O", "4e", 0.117, 0.0422, 0.3203], ["O", "4e", 0.1537, 0.103, 0.0454], ["O", "4e", 0.2844, 0.2016, 0.8439], ["O", "4e", 0.3498, 0.5641, 0.2932], ["O", "4e", 0.3425, 0.6564, 0.9702], ["O", "4e", 0.3395, 0.1378, 0.5982], ["O", "4e", 0.4065, 0.6134, 0.6463]], "relaxed_in": "r²SCAN+rVV10", "starting_structure": "a calculated one from the Materials Project"}, "ground_state": {"method": "r²SCAN+rVV10", "program": "dft", "energy_above_hull_meV_per_atom": 0, "magnetic_order": "none"}, "notes_on_the_results": {"notes": ["Every transition is moved up by 1.34 eV, which makes the least direct gap 7.78 eV, as in HSE06. The band gap in HSE06 is 7.74 eV, and without phonons nothing is absorbed between the two.", "The transition across r²SCAN+rVV10's least direct gap, at Γ, is weak: its Kane energy 2|p|²/m is 0.02 eV, as a mean over polarisations. That is summed over the 3 transitions within about 0.03 eV of the lowest. The first transition at that point whose mean Kane energy is 1 eV or more lies 0.92 eV higher.", "Direct absorption that is under 1 per μm, but can still matter in a thick piece, begins at the least direct gap of 7.78 eV.", "Some polarisation reaches 1 per μm at 8.62 eV, and at 9.01 eV all of them do, a spread of 0.38 eV. The first polarisation lies along b and the last at 21° from a, 90° apart.", "Up to 15 eV, the mean ε₂, smoothed by 0.1 eV, has a peak of 2.9 at 11.7 eV."]}, "run_times": {"this_property": ["HSE06 single point with band energies (68 atoms, 12 k-points, bands at 7 k-points): 41 s on 16 vCPUs (AMD EPYC).", "r²SCAN+rVV10 single point with independent-particle optics (68 atoms, 36 k-points, 308 bands, k·p interpolation between the k-points): 65 s on 16 vCPUs (AMD EPYC).", "r²SCAN+rVV10 single point with independent-particle optics (68 atoms, 36 k-points, 1 k-point for the optics, 114 empty bands): 40 s on 16 vCPUs (AMD EPYC).", "Together these used 39 vCPU-minutes."]}}